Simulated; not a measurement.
{"formula": "MgFeGe2O6", "space_group": "C2/c", "property": "electronic permittivity and Born charges", "method": {"name": "HSE06 perturbation theory, with the ions held, on the structure from r²SCAN+U (U = 2.5 eV on Fe), in its magnetic order", "program": "dft", "known_error": "In our tests of HSE06 on 15 magnetic insulators, beside four in which it gave no value or didn't finish, the electronic permittivity was typically 6% from the measured one, and no crystal's mean error was much over 10%, except in two compounds of Eu, whose values were 20 and 51% too high."}, "notes": ["The indices and the reflectance, at normal incidence, hold well below the gap and above the vibrations, and the polarisability is by Clausius and Mossotti's relation. A single permittivity is a mean over directions, and the single index and the reflectance follow from the mean electronic permittivity. The principal indices are listed lowest first, and the birefringence is their spread.", "Tensors have x along a and y in the plane of a and b, and a Born tensor is that of the atom at its site's listed position, with a row for each direction of the field. An element's sites are numbered in the structure's order.", "The structure's stability wasn't tested in HSE06.", "The remaining notes are on the crystal's structure and ground state.", "In our tests on oxides, the gap in r²SCAN with a U missed measured ones by 0.5 eV on average, and was about as often too wide as too narrow.", "r²SCAN+U can choose the wrong magnetic order, or give one to a crystal that really has none."], "caution": "Some of these results are doubtful; see the notes after them.", "values": {"electronic_permittivity": 3.4, "refractive_index": 1.85, "principal_refractive_indices": [1.827, 1.835, 1.873], "birefringence": 0.046, "reflectance_below_the_gap": 0.088, "electronic_polarisability_Å3_per_formula_unit": 11.8, "electronic_permittivity_tensor": [[3.38, 0, 0.07], [0, 3.37, 0], [0.07, 0, 3.47]], "born_charges_e": [{"site": "Mg", "mean": 2.24, "tensor": [[2.28, 0, -0.06], [0, 2.18, 0], [0.01, 0, 2.25]]}, {"site": "Fe", "mean": 2.38, "tensor": [[2.33, 0, -0.04], [0, 2.63, 0], [0.14, 0, 2.17]]}, {"site": "Ge", "mean": 3.3, "tensor": [[3.24, -0.26, 0.1], [0.09, 3.16, -0.27], [0.01, 0.26, 3.51]]}, {"site": "O1", "mean": -1.79, "tensor": [[-1.72, 0.5, -0.16], [0.43, -1.97, 0.24], [-0.2, 0.13, -1.67]]}, {"site": "O2", "mean": -1.9, "tensor": [[-2.27, 0.16, -0.2], [0.03, -1.71, -0.06], [-0.17, -0.2, -1.73]]}, {"site": "O3", "mean": -1.92, "tensor": [[-1.55, 0.1, 0.31], [0.12, -1.88, 0.52], [0.28, 0.59, -2.32]]}]}, "structure": {"cell": {"a": 9.671, "b": 9.041, "c": 5.174, "beta": 99.8}, "sites": [["Mg", "4e", 0, 0.2294, 0.25], ["Fe", "4e", 0, 0.5913, 0.25], ["Ge", "8f", 0.198, 0.0941, 0.7886], ["O", "8f", 0.1147, 0.2391, 0.6151], ["O", "8f", 0.1194, 0.405, 0.141], ["O", "8f", 0.1395, 0.0696, 0.0997]], "relaxed_in": "r²SCAN+U (U = 2.5 eV on Fe)", "starting_structure": "a calculated one from the Materials Project"}, "ground_state": {"method": "r²SCAN+U", "program": "dft", "energy_above_hull_meV_per_atom": 9, "magnetic_order": "antiferromagnetic"}, "notes_on_the_results": {"notes": ["Where the gap without exact exchange is narrow or closed, as it is here, HSE06's electronic permittivity can be far off."]}, "run_times": {"this_property": ["HSE06 single point (40 atoms, 20 k-points, spin-polarised): 17 min on 16 vCPUs (Intel Xeon).", "HSE06 DFPT permittivity and Born charges with their ground state (40 atoms, 20 k-points, further k-points of its own for the field's response, spin-polarised): 41 min on 32 vCPUs (Intel Xeon).", "Together these used 26 vCPU-hours."]}}